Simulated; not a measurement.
{"series": "Wet etching by H₂O₂, as an oxidant, with 3 further water molecules: Ge–GeH₃, with GeH₃ or OGeH₃ on the centre", "what_changes": "the number of OGeH₃ groups on the centre", "about": "These values are gathered from the members' own records, and the series may have further members that aren't given here. A pair of members is compared in the methods that have both. The methods disagree on it if two put it in opposite orders, each by more than any stated margin, and it's otherwise too close to tell if one is within that margin. Signs are counted likewise. A percentage is null where the mean size is within the margin. Agreement between methods doesn't show that they're right.", "quantities": [{"quantity": "the free-energy barrier at 25 °C, in kJ/mol, as the largest rise from the separate reactants, their complex or an intermediate", "methods_and_checks": ["Each cluster is a free molecule, whose name gives the bond that breaks after a dash, or as atoms 1 and 2 of its SMILES, and one step's rate isn't a film's etch rate. The functionals' values are def2-TZVPD single points by PySCF 2.15.1, in SMD water unless another continuum is named, on B3LYP-D4's structures, which a learned potential proposed, and with B3LYP-D4's vibrations. Any CCSD(T) is Psi4 1.11's DLPNO, with MP2's correction to the basis limit and ωB97M-V's solvation. The separate reactants are the cluster alone, and the etchant with its waters, each at 1 mol/L but for water, which is pure. Every method's barrier is along the path whose top is the lowest found by ωB97M-V, though it may start from a minimum beside that path, and every method's highest free energy is on that same path, which needn't be the lowest by the other methods. These calculations missed their check against measurements. ωB97M-V's barriers are 13 kJ/mol (17%) off on average for molecules in water, and order 49 of 53 clearly different pairs rightly, but its differences are about as far off as the measured ones are large. Against films' etch rates it's 27 kJ/mol (30%) off for Si, Ge and their compounds, and 44 (54%) too low for metals' oxides. It orders only 24 of 35 clear pairs of films rightly, and wrongly makes nitride faster than silica in dilute HF, and Ge slower than Si in H₂O₂.", "In our oxidations by peroxides, ωB97M-V is on average 14 kJ/mol (about 12% of the barrier) above CCSD(T) at 100 highest saddles whose O–O is over 1.7 Å, by up to 49, but on average level with it at 292 shorter ones. So a barrier with a long O–O is probably too high, and its choice between two mechanisms with unlike O–O lengths is unreliable.", "The products' complex is the lowest oxidised form that was found, which may lie further steps beyond the last saddle."], "members": [{"member": "Ge(GeH₃)₃–GeH₃", "note": "Oxidation in one step. Its record lists a doubt.", "ωB97M-V": 174.1, "PBE0-D3(BJ)": 164.4, "LC-ωPBE-D3(BJ)": 196.4, "ωB97M-V in C-PCM": 179.6}, {"member": "Ge(OGeH₃)(GeH₃)₂–GeH₃", "note": "Oxidation in one step. Its record lists a doubt.", "ωB97M-V": 148.4, "PBE0-D3(BJ)": 141.1, "LC-ωPBE-D3(BJ)": 172.0, "ωB97M-V in C-PCM": 152.4}, {"member": "Ge(OGeH₃)₂(GeH₃)–GeH₃", "note": "Oxidation in several steps.", "ωB97M-V": 130.9, "PBE0-D3(BJ)": 119.9, "r²SCAN-D4": 88.2, "LC-ωPBE-D3(BJ)": 150.6, "ωB97M-V in C-PCM": 127.9}, {"member": "Ge(OGeH₃)₃–GeH₃", "note": "Oxidation in several steps.", "ωB97M-V": 121.9, "PBE0-D3(BJ)": 108.9, "r²SCAN-D4": 73.2, "LC-ωPBE-D3(BJ)": 142.4, "ωB97M-V in C-PCM": 120.9}]}, {"quantity": "the path's highest free energy above the separate reactants at 25 °C, in kJ/mol", "methods_and_checks": ["Each cluster is a free molecule, whose name gives the bond that breaks after a dash, or as atoms 1 and 2 of its SMILES, and one step's rate isn't a film's etch rate. The functionals' values are def2-TZVPD single points by PySCF 2.15.1, in SMD water unless another continuum is named, on B3LYP-D4's structures, which a learned potential proposed, and with B3LYP-D4's vibrations. Any CCSD(T) is Psi4 1.11's DLPNO, with MP2's correction to the basis limit and ωB97M-V's solvation. The separate reactants are the cluster alone, and the etchant with its waters, each at 1 mol/L but for water, which is pure. Every method's barrier is along the path whose top is the lowest found by ωB97M-V, though it may start from a minimum beside that path, and every method's highest free energy is on that same path, which needn't be the lowest by the other methods. These calculations missed their check against measurements. ωB97M-V's barriers are 13 kJ/mol (17%) off on average for molecules in water, and order 49 of 53 clearly different pairs rightly, but its differences are about as far off as the measured ones are large. Against films' etch rates it's 27 kJ/mol (30%) off for Si, Ge and their compounds, and 44 (54%) too low for metals' oxides. It orders only 24 of 35 clear pairs of films rightly, and wrongly makes nitride faster than silica in dilute HF, and Ge slower than Si in H₂O₂.", "In our oxidations by peroxides, ωB97M-V is on average 14 kJ/mol (about 12% of the barrier) above CCSD(T) at 100 highest saddles whose O–O is over 1.7 Å, by up to 49, but on average level with it at 292 shorter ones. So a barrier with a long O–O is probably too high, and its choice between two mechanisms with unlike O–O lengths is unreliable.", "The products' complex is the lowest oxidised form that was found, which may lie further steps beyond the last saddle."], "members": [{"member": "Ge(GeH₃)₃–GeH₃", "ωB97M-V": 174.1, "PBE0-D3(BJ)": 164.4, "LC-ωPBE-D3(BJ)": 196.4, "ωB97M-V in C-PCM": 179.6}, {"member": "Ge(OGeH₃)(GeH₃)₂–GeH₃", "ωB97M-V": 148.4, "PBE0-D3(BJ)": 141.1, "LC-ωPBE-D3(BJ)": 172.0, "ωB97M-V in C-PCM": 152.4}, {"member": "Ge(OGeH₃)₂(GeH₃)–GeH₃", "ωB97M-V": 130.9, "PBE0-D3(BJ)": 119.9, "r²SCAN-D4": 88.2, "LC-ωPBE-D3(BJ)": 150.6, "ωB97M-V in C-PCM": 127.9}, {"member": "Ge(OGeH₃)₃–GeH₃", "ωB97M-V": 121.9, "PBE0-D3(BJ)": 108.9, "r²SCAN-D4": 73.2, "LC-ωPBE-D3(BJ)": 142.4, "ωB97M-V in C-PCM": 120.9}]}, {"quantity": "the free energy of the whole reaction with the neutral reagent, between separate molecules with no explicit water at 25 °C, in kJ/mol", "methods_and_checks": ["Each cluster is a free molecule, whose name gives the bond that breaks after a dash, or as atoms 1 and 2 of its SMILES, and one step's rate isn't a film's etch rate. The functionals' values are def2-TZVPD single points by PySCF 2.15.1, in SMD water unless another continuum is named, on B3LYP-D4's structures, which a learned potential proposed, and with B3LYP-D4's vibrations. Any CCSD(T) is Psi4 1.11's DLPNO, with MP2's correction to the basis limit and ωB97M-V's solvation. The separate reactants are the cluster alone, and the etchant with its waters, each at 1 mol/L but for water, which is pure.", "Against eight measured equilibria, ωB97M-V's net reactions are 28 kJ/mol (109%) too favourable for the four in which HF replaces a borate's OH, and 6 (47%) off on average for the rest."], "members": [{"member": "Ge(GeH₃)₃–GeH₃", "ωB97M-V": -328.9, "PBE0-D3(BJ)": -312.3, "r²SCAN-D4": -323.1, "LC-ωPBE-D3(BJ)": -325.6, "ωB97M-V in C-PCM": -322.5}, {"member": "Ge(OGeH₃)(GeH₃)₂–GeH₃", "ωB97M-V": -365.9, "PBE0-D3(BJ)": -347.7, "r²SCAN-D4": -359.0, "LC-ωPBE-D3(BJ)": -363.3, "ωB97M-V in C-PCM": -361.8}, {"member": "Ge(OGeH₃)₂(GeH₃)–GeH₃", "ωB97M-V": -379.2, "PBE0-D3(BJ)": -360.9, "r²SCAN-D4": -371.4, "LC-ωPBE-D3(BJ)": -377.8, "ωB97M-V in C-PCM": -378.9}, {"member": "Ge(OGeH₃)₃–GeH₃", "ωB97M-V": -367.7, "PBE0-D3(BJ)": -352.3, "r²SCAN-D4": -362.6, "LC-ωPBE-D3(BJ)": -368.2, "ωB97M-V in C-PCM": -366.8}], "agreement": {"margin": 4.0, "all methods": {"on_each_member's_sign": {"agree": 4, "disagree": 0}, "on_each_pair's_order": {"agree": 5, "disagree": 0, "too_close_to_tell": 1}}, "PBE0-D3(BJ) against ωB97M-V": {"on_each_member's_sign": {"agree": 4, "disagree": 0}, "on_each_pair's_order": {"agree": 5, "disagree": 0, "too_close_to_tell": 1}, "mean_difference": 17.1, "mean_absolute_difference_as_percent_of_the_mean_size": 4.8, "mean_absolute_difference_in_changes_between_members_as_percent_of_their_mean_size": 6.7}, "r²SCAN-D4 against ωB97M-V": {"on_each_member's_sign": {"agree": 4, "disagree": 0}, "on_each_pair's_order": {"agree": 5, "disagree": 0, "too_close_to_tell": 1}, "mean_difference": 6.4, "mean_absolute_difference_as_percent_of_the_mean_size": 1.8, "mean_absolute_difference_in_changes_between_members_as_percent_of_their_mean_size": 6.0}, "LC-ωPBE-D3(BJ) against ωB97M-V": {"on_each_member's_sign": {"agree": 4, "disagree": 0}, "on_each_pair's_order": {"agree": 5, "disagree": 0, "too_close_to_tell": 1}, "mean_difference": 1.7, "mean_absolute_difference_as_percent_of_the_mean_size": 0.5, "mean_absolute_difference_in_changes_between_members_as_percent_of_their_mean_size": 8.3}, "ωB97M-V in C-PCM against ωB97M-V": {"on_each_member's_sign": {"agree": 4, "disagree": 0}, "on_each_pair's_order": {"agree": 5, "disagree": 0, "too_close_to_tell": 1}, "mean_difference": 2.92, "mean_absolute_difference_as_percent_of_the_mean_size": 0.8, "mean_absolute_difference_in_changes_between_members_as_percent_of_their_mean_size": 14.1}}}]}